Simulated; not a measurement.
{"material": "amorphous SiO₂/largely crystalline HfO₂ with an oxide layer of 50% Ta and 50% Zr, at 10.9×10¹⁴ cations/cm²", "family": "thinner and thicker dipole layers between amorphous silica and largely crystalline hafnia", "design": {"dopant": "Ta", "codopant": "Zr", "share": 50, "cations": 12}, "added_cations_1e14_per_cm2": {"Ta": 5.44, "Zr": 5.44}, "method": "Learned potentials made this structure. NEP89 quenched the two films, and PET-MAD relaxed them, and then, with every mass set to 25 u, melted the middle of the stack at 5000 K, held it at 3200 K for 4.5 ps, cooled it to 1400 K in 9 ps and then to 100 K, and relaxed it. r²SCAN at 500 eV (PAW, Γ point, dipole correction) then relaxed it for up to 12 steps, towards 0.12 eV/Å. Atoms tagged 0 stayed where the potentials put them, and those tagged 2 moved as one body. The undoped stacks' and crystalline oxides' values were calculated beforehand in the DFT code, with the same PAW files. A threshold shift is the vacuum step of a blank, which is the same stack with a layer of HfO₂, less this stack's. The blank's layer has as many cations as this one. What HSE06 adds to the blank is taken from a blank with eight. No cell was tested for whether bonds still join the silica to the hafnia.", "check_against_measurements": "At this dose the method failed its check. With La, Al and Y, mean shifts from the blank were 0.37 V off, where predicting no shift gives 0.29, though the three came out in the measured order. From the stack with no layer, which wasn't the check's zero, they were 0.20 V off. The measured values were interpolated or scaled from other doses, and the other elements and quantities are unchecked at this one. Measured with Ta alone, in other stacks: about +0.1 V from a cap of unknown dose (Sato et al., VLSI Symposium 2008). No measured shift was compared for Zr.", "limits": "There is no silicon channel, gate metal or fixed charge, and the layer was put at the interface by hand. The potentials have no explicit long-range electrostatics. PET-MAD's energies favour large dipoles more than r²SCAN's do, so it probably exaggerates differences between layers. The slab's free faces can set its gap. The melt's height is fixed by an assumed volume for each oxide, which the added thickness mostly repeats.", "note": "This is one small glass. Its step scatters from glass to glass by 0.6 to 1.2 V, depending on the layer, so only the mean of many is a prediction. A state's shares are as the DFT code divides it among the atoms, and another division would give other shares.", "zero_of_the_shifts": "The blank only adds HfO₂ to HfO₂, which should shift nothing, yet its vacuum step lies 0.41 ± 0.05 V from that of the stack with no layer, for an unknown cause. So the zero of these shifts is unsure by about that much, and those from the blank were mostly more negative than the measured ones. This layer's mean shift is negative from the blank and positive from the stack with no layer, so the calculation doesn't show which way it moves a threshold.", "threshold_shift_of_all_cells_V": {"mean": -0.177, "standard_error": 0.065, "cells": 128, "mean_from_the_stack_with_no_layer": 0.232}, "r2SCAN": {"vacuum_step_hafnia_less_silica_eV": -0.468, "slab_gap_eV": 3.762, "highest_filled_state_shares": {"O": 0.95, "Si": 0.0, "Hf": 0.04, "Ta": 0.0, "Zr": 0.0}, "lowest_empty_state_shares": {"O": 0.34, "Si": 0.01, "Hf": 0.02, "Ta": 0.49, "Zr": 0.15}, "threshold_shift_V": -0.94, "largest_force_left_eV_per_angstrom": 0.091, "dopants": {"Ta": {"effective_coordination_number": 5.05, "oxygen_bond_angstrom": 1.933, "share_of_its_oxygens_on_Si": 0.17, "share_of_its_oxygens_on_Hf": 0.48}, "Zr": {"effective_coordination_number": 5.35, "oxygen_bond_angstrom": 2.092, "share_of_its_oxygens_on_Si": 0.15, "share_of_its_oxygens_on_Hf": 0.5}}, "Si_O_Si_bridges": 44, "oxygens_on_one_Si": 8, "O_O_bonds": 0}, "structure_from_the_learned_potentials": {"cell_angstrom": [10.5, 10.5, 31.0], "elements": "O O Si O O O O O O O Si O O O Si Si O O Si Si O O Si Si O O Si O Si Si O Si Si Si Si Si O Si Si O Si O Si O O O O O Si O O O O O O Si O O O O O O O Si O O Si O O O O O Hf O O Hf O O O O O Hf Hf Hf O Hf O O O O Hf O O O Hf O O Hf Hf O O O O O O O Hf O O O Hf Hf Hf O O O O O O O O Hf O O O Hf Hf Hf O Hf O Hf O O Hf O O O O Hf Hf Hf O O O Ta Ta O O O O O O O Ta Zr Zr O Ta Ta Zr O O O O O O O O Ta O O O Zr O Zr O O O O O O Zr", "tags": "010111010010110100001001011111000111000000000101000011110111110111111000211212212211112222212211112211211212211121122121221121121222211211221221111111111111111111111111111111111111111", "positions_angstrom": [[8.918, 8.432, 8.569], [1.724, 4.94, 12.629], [9.775, 1.052, 7.335], [8.942, 8.949, 11.342], [8.212, 6.883, 10.535], [5.165, 0.269, 11.271], [4.837, 8.443, 8.167], [6.982, 1.919, 13.611], [6.283, 1.078, 8.783], [0.777, 1.049, 6.748], [8.912, 7.404, 11.934], [5.702, 6.305, 5.739], [0.63, 0.667, 11.528], [4.803, 6.848, 10.168], [7.134, 6.383, 6.611], [0.255, 8.055, 13.962], [3.78, 4.45, 5.484], [2.109, 9.531, 5.623], [1.842, 8.138, 6.465], [5.511, 2.351, 8.137], [9.538, 8.278, 15.038], [2.535, 3.349, 7.438], [4.111, 5.93, 6.134], [9.421, 4.266, 10.57], [6.579, 3.515, 7.914], [0.835, 9.483, 13.503], [0.37, 1.565, 10.187], [2.388, 6.865, 11.056], [0.246, 0.425, 13.085], [8.174, 8.438, 9.956], [4.159, 5.885, 7.758], [8.142, 3.76, 7.637], [2.794, 3.078, 9.007], [7.648, 0.733, 12.752], [1.694, 5.372, 11.033], [7.985, 5.131, 13.303], [8.94, 2.442, 7.036], [2.239, 0.499, 6.321], [9.228, 8.556, 6.978], [8.087, 7.658, 6.209], [5.133, 6.892, 8.602], [8.111, 5.044, 6.611], [3.501, 2.99, 6.173], [4.367, 2.756, 9.206], [4.866, 2.257, 6.663], [10.18, 2.868, 10.827], [2.849, 6.98, 5.816], [5.035, 3.225, 18.412], [3.508, 9.333, 8.496], [3.264, 0.193, 7.602], [6.653, 6.576, 8.153], [2.259, 8.384, 8.034], [6.831, 9.311, 9.872], [0.116, 5.394, 10.568], [2.281, 4.162, 15.464], [5.152, 9.8, 12.634], [0.204, 7.961, 6.521], [2.453, 4.368, 9.99], [7.613, 1.061, 11.138], [6.491, 4.746, 13.867], [4.42, 8.393, 12.227], [0.829, 1.405, 14.303], [8.663, 4.085, 9.147], [6.442, 0.352, 10.247], [3.344, 9.207, 10.097], [8.444, 4.496, 11.876], [3.701, 7.816, 10.909], [1.82, 1.891, 9.532], [6.8, 9.829, 12.974], [9.102, 10.183, 6.726], [2.8, 1.732, 5.39], [9.939, 0.973, 8.955], [10.358, 7.983, 25.183], [5.084, 7.786, 21.832], [10.034, 7.591, 19.316], [6.857, 2.736, 25.185], [0.158, 10.289, 16.749], [1.61, 4.029, 25.557], [3.357, 1.26, 23.796], [8.758, 7.813, 21.584], [10.356, 9.235, 23.599], [3.358, 2.734, 25.183], [6.318, 4.715, 17.888], [10.443, 8.942, 21.422], [8.317, 8.621, 17.404], [8.56, 6.282, 20.142], [8.608, 1.59, 25.61], [3.357, 6.511, 23.798], [6.859, 6.51, 23.797], [8.606, 9.279, 25.557], [8.608, 5.398, 24.085], [8.59, 10.38, 21.958], [10.358, 6.513, 23.794], [1.606, 1.588, 25.608], [1.484, 6.302, 19.655], [8.631, 2.625, 21.78], [3.286, 0.154, 19.977], [10.364, 3.791, 21.508], [3.358, 7.984, 25.184], [5.107, 1.588, 25.609], [1.521, 5.114, 21.958], [1.652, 10.336, 21.967], [10.357, 1.262, 23.797], [1.656, 7.888, 21.079], [3.215, 9.594, 16.808], [5.108, 6.838, 25.609], [8.721, 1.174, 20.3], [6.857, 9.234, 23.601], [10.357, 3.985, 23.603], [5.539, 0.435, 18.056], [6.92, 8.972, 21.497], [1.555, 1.228, 20.399], [6.859, 7.983, 25.184], [6.612, 4.958, 19.995], [8.529, 1.114, 18.133], [5.103, 4.029, 25.558], [8.604, 4.03, 25.559], [3.354, 5.592, 20.317], [6.858, 1.261, 23.797], [5.226, 10.32, 21.768], [8.61, 6.838, 25.61], [5.107, 0.148, 24.084], [10.157, 6.23, 16.685], [10.452, 10.359, 20.016], [3.357, 3.984, 23.599], [3.475, 9.153, 21.368], [6.795, 3.59, 21.535], [1.606, 0.148, 24.082], [5.145, 5.152, 21.97], [5.107, 5.398, 24.085], [5.107, 9.278, 25.558], [8.606, 0.149, 24.084], [6.857, 3.983, 23.601], [3.614, 6.658, 15.823], [3.224, 3.906, 21.502], [1.606, 9.279, 25.555], [10.393, 2.388, 19.961], [7.091, 6.235, 16.063], [3.358, 9.233, 23.6], [10.358, 2.734, 25.185], [3.795, 7.861, 17.574], [1.607, 5.399, 24.085], [1.606, 6.838, 25.609], [1.741, 7.608, 18.037], [9.019, 4.761, 14.504], [2.407, 5.557, 14.31], [7.342, 10.281, 17.866], [1.378, 7.142, 14.654], [8.53, 5.128, 21.855], [4.011, 8.053, 19.643], [7.42, 3.5, 16.48], [10.101, 3.101, 16.554], [5.004, 4.504, 16.182], [6.82, 7.441, 20.052], [5.312, 6.19, 15.024], [4.757, 10.39, 15.948], [7.452, 8.296, 15.457], [5.905, 7.76, 14.268], [0.58, 1.488, 16.192], [9.095, 4.722, 16.445], [3.217, 3.628, 17.367], [1.605, 2.582, 21.871], [2.976, 2.682, 19.71], [7.972, 6.772, 13.112], [8.321, 5.189, 18.195], [2.09, 1.885, 17.125], [7.005, 10.313, 15.864], [5.566, 8.446, 16.703], [6.867, 2.096, 20.096], [5.122, 6.464, 20.401], [2.146, 4.946, 18.196], [4.676, 1.931, 15.811], [4.432, 10.329, 13.953], [6.135, 2.967, 15.064], [4.142, 5.569, 13.602], [10.391, 8.165, 17.346], [5.053, 6.205, 18.338], [7.4, 9.968, 19.777], [4.905, 2.672, 21.532], [10.362, 7.236, 12.61], [9.149, 0.527, 13.295], [10.352, 5.173, 20.005], [4.852, 1.576, 19.751]]}, "structure_after_r2SCAN": {"cell_angstrom": [10.5, 10.5, 31.0], "elements": "O O Si O O O O O O O Si O O O Si Si O O Si Si O O Si Si O O Si O Si Si O Si Si Si Si Si O Si Si O Si O Si O O O O O Si O O O O O O Si O O O O O O O Si O O Si O O O O O Hf O O Hf O O O O O Hf Hf Hf O Hf O O O O Hf O O O Hf O O Hf Hf O O O O O O O Hf O O O Hf Hf Hf O O O O O O O O Hf O O O Hf Hf Hf O Hf O Hf O O Hf O O O O Hf Hf Hf O O O Ta Ta O O O O O O O Ta Zr Zr O Ta Ta Zr O O O O O O O O Ta O O O Zr O Zr O O O O O O Zr", "tags": "010111010010110100001001011111000111000000000101000011110111110111111000211212212211112222212211112211211212211121122121221121121222211211221221111111111111111111111111111111111111111", "positions_angstrom": [[8.918, 8.432, 8.569], [1.703, 4.828, 12.524], [9.775, 1.052, 7.335], [8.945, 8.856, 11.314], [8.116, 6.829, 10.497], [5.19, 0.262, 11.196], [4.837, 8.443, 8.167], [7.075, 1.761, 13.483], [6.283, 1.078, 8.783], [0.777, 1.049, 6.748], [8.861, 7.31, 11.886], [5.702, 6.305, 5.739], [0.666, 0.608, 11.471], [4.792, 6.834, 10.16], [7.134, 6.383, 6.611], [0.335, 7.864, 13.794], [3.78, 4.45, 5.484], [2.109, 9.531, 5.623], [1.842, 8.138, 6.465], [5.511, 2.351, 8.137], [9.644, 8.076, 14.874], [2.535, 3.349, 7.438], [4.111, 5.93, 6.134], [9.493, 4.247, 10.512], [6.579, 3.515, 7.914], [0.907, 9.274, 13.276], [0.396, 1.537, 10.17], [2.377, 6.856, 11.049], [0.312, 0.246, 13.009], [8.145, 8.385, 9.935], [4.159, 5.885, 7.758], [8.142, 3.76, 7.637], [2.794, 3.078, 9.007], [7.733, 0.553, 12.664], [1.701, 5.361, 10.974], [8.054, 5.039, 13.233], [8.94, 2.442, 7.036], [2.239, 0.499, 6.321], [9.228, 8.556, 6.978], [8.087, 7.658, 6.209], [5.133, 6.892, 8.602], [8.111, 5.044, 6.611], [3.501, 2.99, 6.173], [4.367, 2.756, 9.206], [4.866, 2.257, 6.663], [10.236, 2.855, 10.805], [2.849, 6.98, 5.816], [5.211, 3.105, 18.205], [3.508, 9.333, 8.496], [3.264, 0.193, 7.602], [6.653, 6.576, 8.153], [2.259, 8.384, 8.034], [6.809, 9.255, 9.819], [0.157, 5.386, 10.421], [2.426, 3.958, 15.282], [5.18, 9.783, 12.543], [0.204, 7.961, 6.521], [2.49, 4.384, 9.942], [7.709, 0.929, 11.059], [6.566, 4.568, 13.684], [4.423, 8.375, 12.204], [0.891, 1.168, 14.258], [8.663, 4.085, 9.147], [6.475, 0.306, 10.2], [3.331, 9.198, 10.091], [8.519, 4.512, 11.787], [3.689, 7.803, 10.897], [1.84, 1.877, 9.513], [6.826, 9.678, 12.824], [9.102, 10.183, 6.726], [2.8, 1.732, 5.39], [9.939, 0.973, 8.955], [10.572, 7.781, 24.886], [5.292, 7.603, 21.592], [10.245, 7.392, 19.119], [7.072, 2.534, 24.888], [0.401, 9.916, 16.59], [1.825, 3.827, 25.26], [3.572, 1.058, 23.499], [8.95, 7.616, 21.338], [10.57, 9.033, 23.302], [3.572, 2.532, 24.886], [6.468, 4.577, 17.641], [10.646, 8.742, 21.129], [8.498, 8.395, 17.201], [8.751, 6.104, 19.905], [8.822, 1.388, 25.312], [3.572, 6.309, 23.5], [7.073, 6.308, 23.5], [8.82, 9.077, 25.26], [8.822, 5.196, 23.788], [8.811, 10.182, 21.648], [10.573, 6.311, 23.496], [1.821, 1.386, 25.31], [1.68, 6.06, 19.458], [8.855, 2.408, 21.483], [3.505, -0.046, 19.696], [10.569, 3.564, 21.212], [3.572, 7.782, 24.887], [5.321, 1.386, 25.312], [1.725, 4.92, 21.624], [1.849, 10.148, 21.666], [10.571, 1.06, 23.5], [1.869, 7.694, 20.836], [3.379, 9.359, 16.5], [5.322, 6.636, 25.312], [8.93, 0.973, 19.989], [7.071, 9.032, 23.304], [10.571, 3.783, 23.306], [5.758, 0.42, 17.786], [7.121, 8.778, 21.226], [1.764, 1.017, 20.084], [7.073, 7.781, 24.887], [6.812, 4.79, 19.727], [8.804, 0.815, 17.785], [5.318, 3.827, 25.261], [8.818, 3.828, 25.262], [3.581, 5.386, 20.058], [7.072, 1.059, 23.5], [5.432, 10.151, 21.479], [8.824, 6.636, 25.312], [5.322, -0.054, 23.787], [10.424, 5.964, 16.481], [10.663, 10.147, 19.711], [3.572, 3.782, 23.302], [3.666, 8.968, 21.106], [7.027, 3.402, 21.246], [1.82, -0.054, 23.785], [5.373, 4.964, 21.693], [5.322, 5.196, 23.788], [5.321, 9.076, 25.26], [8.82, -0.053, 23.787], [7.071, 3.781, 23.304], [3.752, 6.472, 15.644], [3.443, 3.696, 21.21], [1.82, 9.077, 25.258], [10.6, 2.18, 19.645], [7.118, 6.104, 15.839], [3.572, 9.031, 23.303], [10.572, 2.532, 24.888], [3.988, 7.691, 17.391], [1.821, 5.197, 23.788], [1.82, 6.636, 25.312], [1.958, 7.404, 17.858], [9.132, 4.653, 14.361], [2.496, 5.388, 14.181], [7.484, 10.042, 17.608], [1.492, 7.002, 14.479], [8.724, 4.914, 21.58], [4.201, 7.872, 19.426], [7.555, 3.351, 16.25], [10.267, 2.905, 16.44], [5.116, 4.357, 15.955], [7.021, 7.263, 19.794], [5.393, 6.003, 14.761], [4.925, 10.251, 15.804], [7.569, 8.095, 15.32], [5.79, 7.771, 14.367], [0.624, 1.19, 16.142], [9.303, 4.498, 16.288], [3.366, 3.356, 17.185], [1.818, 2.381, 21.555], [3.194, 2.469, 19.421], [7.919, 6.707, 13.101], [8.474, 5.072, 17.937], [2.162, 1.613, 16.998], [7.191, 10.142, 15.604], [5.842, 8.513, 16.856], [7.105, 1.939, 19.787], [5.326, 6.286, 20.159], [2.312, 4.708, 17.997], [4.737, 1.809, 15.737], [4.51, 10.41, 13.826], [6.197, 2.793, 14.914], [4.184, 5.442, 13.349], [10.602, 7.914, 17.147], [5.231, 6.066, 18.09], [7.536, 9.807, 19.516], [5.134, 2.497, 21.26], [10.321, 7.024, 12.491], [9.215, 0.312, 13.233], [10.516, 4.952, 19.728], [5.078, 1.379, 19.513]]}, "run_times": ["melt and quench of 2 cells with the learned potential PET-MAD, 64 runs (183 atoms): 2,191 to 5,471 s each on 4 vCPUs (AMD EPYC, Intel Xeon).", "r²SCAN relaxation, 128 runs (183 atoms): 156 to 1,100 s each on 16 vCPUs (AMD EPYC, Intel Xeon).", "HSE06 single point, 4 runs (183 atoms): 549 to 808 s each on 16 vCPUs (AMD EPYC)."]}